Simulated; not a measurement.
{"material": "amorphous SiO₂/largely crystalline HfO₂ with an oxide layer of 50% Al and 50% W", "family": "dipole layers between amorphous silica and largely crystalline hafnia", "design": {"dopant": "Al", "codopant": "W", "share": 50}, "added_cations_1e14_per_cm2": {"Al": 3.63, "W": 3.63}, "method": "Learned potentials made this structure. NEP89 quenched the two films, and PET-MAD relaxed them, and then, with every mass set to 25 u, melted the middle of the stack at 5000 K, held it at 3200 K for 4.5 ps, cooled it to 1400 K in 9 ps and then to 100 K, and relaxed it. r²SCAN at 500 eV (PAW, Γ point, dipole correction) then relaxed it for up to 12 steps, towards 0.12 eV/Å. Atoms tagged 0 stayed where the potentials put them, and those tagged 2 moved as one body. The undoped stacks' and crystalline oxides' values were calculated beforehand in the DFT code, with the same PAW files. A threshold shift is the vacuum step of a blank, which is the same stack with a layer of HfO₂, less this stack's.", "check_against_measurements": "This method missed its check: for six elements, differences between mean shifts were 0.32 V off, where 0.25 was allowed and predicting no change gives 0.44. That supports a large change's direction, and not its size. The other quantities are unchecked. Measured with Al alone, in other stacks: +40 mV for each 10¹⁴/cm² (Suarez-Segovia et al., IEEE Electron Device Letters), and +0.12 V for 0.56 nm of its oxide (Zheng et al., IEEE Transactions on Electron Devices, 2022). No measured shift was compared for W.", "limits": "There is no silicon channel, gate metal or fixed charge, and the layer was put at the interface by hand. The potentials have no explicit long-range electrostatics. PET-MAD's energies favour large dipoles more than r²SCAN's do, so it probably exaggerates differences between layers. The slab's free faces can set its gap. The melt's height is fixed by an assumed volume for each oxide, which the added thickness mostly repeats.", "note": "This is one small glass. Its step scatters from glass to glass by 0.6 to 1.2 V, depending on the layer, so only the mean of many is a prediction. A state's shares are as the DFT code divides it among the atoms, and another division would give other shares.", "zero_of_the_shifts": "The blank only adds HfO₂ to HfO₂, which should shift nothing, yet its vacuum step lies 0.26 ± 0.05 V from that of the stack with no layer, for an unknown cause. So the zero of these shifts is unsure by about that much, and those from the blank were mostly more negative than the measured ones.", "threshold_shift_of_all_cells_V": {"mean": 0.095, "standard_error": 0.073, "cells": 124, "mean_from_the_stack_with_no_layer": 0.362}, "r2SCAN": {"vacuum_step_hafnia_less_silica_eV": -2.338, "slab_gap_eV": 3.265, "highest_filled_state_shares": {"Si": 0.03, "O": 0.96, "Hf": 0.0, "W": 0.0, "Al": 0.01}, "lowest_empty_state_shares": {"Si": 0.0, "O": 0.38, "Hf": 0.08, "W": 0.53, "Al": 0.01}, "threshold_shift_V": 0.812, "largest_force_left_eV_per_angstrom": 0.067, "dopants": {"Al": {"effective_coordination_number": 4.5, "oxygen_bond_angstrom": 1.831, "share_of_its_oxygens_on_Si": 0.11, "share_of_its_oxygens_on_Hf": 0.61}, "W": {"effective_coordination_number": 4.24, "oxygen_bond_angstrom": 1.807, "share_of_its_oxygens_on_Si": 0.0, "share_of_its_oxygens_on_Hf": 0.47}}, "Si_O_Si_bridges": 47, "oxygens_on_one_Si": 2, "O_O_bonds": 0}, "structure_from_the_learned_potentials": {"cell_angstrom": [10.5, 10.5, 30.0], "elements": "Si Si O O Si O Si O Si Si O O O O O O Si O O Si O O Si O O O O O Si O O O O Si O O Si Si O O Si O Si Si O O Si Si O O O O O O Si O O O O O O O Si O O Si O Si Si O O Si O O O Hf Hf O Hf Hf O Hf Hf O O O O O O Hf O O O O O O O O O Hf Hf O O O Hf Hf O O O Hf O O O O Hf O Hf O O Hf Hf O Hf Hf Hf Hf O O O O O Hf O Hf O O O O O Hf O O O Hf O O O O W O Al O O W O O Al O O Al O O W Al O O O O W O", "tags": "10101111000111100010000110110000000110011110001110101001110001100001000111221222111212212211122122212112111212222121112212112121112222112121112211111111111111111111111111", "positions_angstrom": [[0.595, 3.854, 11.996], [3.743, 7.962, 6.326], [9.4, 7.804, 12.853], [6.683, 7.696, 8.22], [10.435, 6.667, 12.244], [1.353, 8.086, 9.484], [6.048, 9.592, 12.154], [2.711, 5.64, 9.4], [7.82, 4.75, 7.378], [2.595, 2.684, 7.655], [5.491, 1.182, 6.492], [10.208, 10.427, 12.866], [4.375, 5.645, 12.456], [5.092, 0.219, 12.9], [5.919, 9.845, 10.549], [7.615, 5.301, 8.897], [2.109, 6.927, 8.635], [10.08, 1.79, 8.491], [6.183, 6.627, 10.662], [6.416, 6.373, 9.105], [4.412, 10.348, 8.454], [3.906, 3.559, 7.974], [4.159, 0.345, 6.918], [7.643, 9.737, 12.437], [5.501, 8.123, 12.601], [9.396, 4.462, 7.215], [4.154, 2.818, 12.783], [4.169, 1.224, 10.706], [6.806, 7.455, 6.609], [1.114, 6.364, 7.503], [6.284, 1.548, 8.988], [2.072, 2.208, 9.091], [2.573, 7.153, 5.473], [4.028, 4.717, 9.095], [5.128, 5.672, 8.442], [0.141, 3.456, 10.476], [10.233, 8.088, 9.711], [6.64, 1.864, 7.423], [7.368, 5.939, 6.353], [2.158, 4.272, 11.944], [0.828, 0.978, 12.342], [10.201, 5.072, 12.576], [9.19, 9.306, 12.231], [9.496, 8.738, 6.681], [3.752, 9.564, 6.025], [1.523, 3.654, 6.982], [3.948, 1.247, 12.317], [0.587, 2.111, 9.686], [4.411, 4.034, 10.493], [0.493, 5.216, 5.286], [6.847, 5.834, 13.112], [6.892, 3.44, 7.146], [0.441, 2.479, 12.875], [9.544, 8.254, 8.242], [1.056, 6.641, 5.911], [10.124, 6.729, 10.621], [9.566, 9.235, 10.639], [0.696, 0.909, 10.741], [3.296, 7.754, 7.89], [2.926, 1.389, 6.764], [8.011, 1.134, 7.025], [0.111, 1.048, 16.431], [3.766, 4.206, 11.976], [10.473, 7.84, 5.728], [5.292, 7.533, 5.993], [9.605, 1.288, 6.997], [10.063, 10.273, 6.616], [5.214, 0.515, 9.683], [0.107, 3.94, 6.278], [7.954, 8.522, 6.138], [10.096, 2.412, 5.889], [5.736, 6.544, 12.217], [8.641, 5.244, 15.335], [6.246, 7.576, 19.254], [1.9, 4.023, 22.898], [8.62, 0.522, 24.279], [3.846, 8.846, 16.778], [4.618, 7.528, 22.704], [3.373, 0.524, 24.289], [6.034, 2.274, 23.179], [1.631, 9.198, 17.334], [1.942, 5.904, 18.921], [1.835, 9.364, 19.489], [9.87, 4.026, 22.693], [3.323, 6.013, 20.426], [9.869, 0.525, 22.697], [4.669, 2.277, 24.655], [5.805, 9.383, 21.054], [4.619, 0.528, 22.701], [0.786, 5.774, 23.179], [3.195, 2.274, 20.91], [9.206, 7.976, 16.471], [8.598, 5.971, 20.483], [9.868, 7.525, 22.694], [1.899, 7.526, 22.899], [2.429, 3.961, 19.247], [9.917, 2.277, 24.653], [7.477, 9.275, 24.703], [7.476, 5.77, 24.708], [6.983, 9.554, 19.331], [6.034, 9.274, 23.181], [0.778, 7.609, 19.205], [3.557, 3.085, 16.38], [2.226, 2.274, 24.714], [9.883, 7.444, 20.647], [9.733, 4.043, 20.526], [3.474, 8.096, 18.664], [2.227, 9.275, 24.714], [0.52, 9.291, 21.14], [3.371, 7.524, 24.291], [7.148, 0.524, 22.888], [4.619, 4.032, 22.704], [1.899, 0.524, 22.901], [2.897, 0.584, 19.036], [0.786, 2.274, 23.183], [5.743, 2.307, 21.036], [6.968, 5.496, 19.352], [5.776, 0.677, 19.139], [9.918, 9.27, 24.654], [8.623, 7.52, 24.28], [1.632, 2.14, 19.535], [7.476, 2.272, 24.702], [4.38, 0.613, 20.613], [4.601, 7.62, 20.532], [0.785, 9.273, 23.182], [9.206, 1.379, 18.026], [7.149, 4.024, 22.889], [3.285, 9.276, 20.888], [8.625, 9.033, 20.448], [7.576, 2.301, 17.829], [7.146, 7.522, 22.895], [3.371, 4.024, 24.29], [9.918, 5.771, 24.65], [8.622, 4.021, 24.278], [0.587, 5.632, 20.903], [0.442, 2.396, 21.136], [4.668, 5.775, 24.665], [5.839, 9.196, 17.041], [2.226, 5.775, 24.71], [4.231, 4.068, 20.58], [5.731, 5.765, 21.059], [5.516, 4.02, 19.054], [4.67, 9.277, 24.66], [6.032, 5.772, 23.186], [8.106, 5.974, 17.768], [0.579, 6.482, 15.517], [6.91, 7.457, 15.335], [0.197, 5.411, 17.854], [3.856, 4.72, 15.996], [8.296, 0.984, 19.961], [6.788, 2.305, 19.464], [7.767, 10.127, 15.028], [7.853, 3.7, 20.043], [7.533, 8.931, 16.194], [3.161, 0.084, 15.819], [2.42, 0.749, 12.73], [1.987, 6.835, 14.465], [0.286, 0.388, 19.314], [8.248, 9.928, 17.74], [7.003, 5.765, 14.807], [2.77, 5.168, 14.647], [1.393, 7.031, 12.841], [1.366, 10.315, 15.949], [9.645, 0.078, 20.792], [3.278, 7.71, 15.363], [3.26, 5.726, 17.381], [5.616, 4.977, 15.599], [0.896, 9.213, 14.736], [9.605, 6.166, 16.565], [10.306, 2.961, 18.816]]}, "structure_after_r2SCAN": {"cell_angstrom": [10.5, 10.5, 30.0], "elements": "Si Si O O Si O Si O Si Si O O O O O O Si O O Si O O Si O O O O O Si O O O O Si O O Si Si O O Si O Si Si O O Si Si O O O O O O Si O O O O O O O Si O O Si O Si Si O O Si O O O Hf Hf O Hf Hf O Hf Hf O O O O O O Hf O O O O O O O O O Hf Hf O O O Hf Hf O O O Hf O O O O Hf O Hf O O Hf Hf O Hf Hf Hf Hf O O O O O Hf O Hf O O O O O Hf O O O Hf O O O O W O Al O O W O O Al O O Al O O W Al O O O O W O", "tags": "10101111000111100010000110110000000110011110001110101001110001100001000111221222111212212211122122212112111212222121112212112121112222112121112211111111111111111111111111", "positions_angstrom": [[0.63, 3.849, 12.013], [3.743, 7.962, 6.326], [9.391, 7.801, 12.881], [6.683, 7.696, 8.22], [10.434, 6.666, 12.288], [1.348, 8.082, 9.488], [6.074, 9.594, 12.168], [2.712, 5.64, 9.401], [7.82, 4.75, 7.378], [2.595, 2.684, 7.655], [5.491, 1.182, 6.492], [10.255, 10.396, 12.869], [4.454, 5.6, 12.512], [5.111, 0.213, 12.91], [5.958, 9.852, 10.562], [7.615, 5.301, 8.897], [2.109, 6.927, 8.635], [10.08, 1.79, 8.491], [6.206, 6.6, 10.676], [6.416, 6.373, 9.105], [4.412, 10.348, 8.454], [3.906, 3.559, 7.974], [4.159, 0.345, 6.918], [7.66, 9.75, 12.511], [5.531, 8.118, 12.606], [9.396, 4.462, 7.215], [4.178, 2.8, 12.782], [4.187, 1.21, 10.704], [6.806, 7.455, 6.609], [1.114, 6.364, 7.503], [6.284, 1.548, 8.988], [2.072, 2.208, 9.091], [2.573, 7.153, 5.473], [4.028, 4.717, 9.095], [5.128, 5.672, 8.442], [0.179, 3.463, 10.49], [10.228, 8.082, 9.718], [6.64, 1.864, 7.423], [7.368, 5.939, 6.353], [2.191, 4.291, 11.99], [0.859, 0.966, 12.344], [10.229, 5.061, 12.604], [9.198, 9.302, 12.253], [9.496, 8.738, 6.681], [3.752, 9.564, 6.025], [1.523, 3.654, 6.982], [3.969, 1.232, 12.312], [0.59, 2.113, 9.688], [4.416, 4.037, 10.494], [0.493, 5.216, 5.286], [6.928, 5.894, 13.164], [6.892, 3.44, 7.146], [0.482, 2.468, 12.885], [9.544, 8.254, 8.242], [1.056, 6.641, 5.911], [10.152, 6.735, 10.662], [9.542, 9.215, 10.655], [0.692, 0.912, 10.745], [3.296, 7.754, 7.89], [2.926, 1.389, 6.764], [8.011, 1.134, 7.025], [0.07, 1.154, 16.862], [3.801, 4.195, 11.986], [10.473, 7.84, 5.728], [5.292, 7.533, 5.993], [9.605, 1.288, 6.997], [10.063, 10.273, 6.616], [5.23, 0.503, 9.682], [0.107, 3.94, 6.278], [7.954, 8.522, 6.138], [10.096, 2.412, 5.889], [5.79, 6.537, 12.24], [8.613, 5.247, 15.543], [6.222, 7.576, 19.547], [1.823, 3.983, 23.242], [8.542, 0.482, 24.624], [3.686, 8.798, 16.977], [4.541, 7.487, 23.048], [3.296, 0.484, 24.633], [5.956, 2.233, 23.523], [1.48, 9.153, 17.625], [2.043, 5.917, 19.038], [1.778, 9.329, 19.781], [9.793, 3.986, 23.038], [3.286, 5.986, 20.682], [9.792, 0.485, 23.041], [4.592, 2.237, 25.0], [5.755, 9.339, 21.402], [4.541, 0.488, 23.046], [0.709, 5.734, 23.523], [3.13, 2.261, 21.225], [9.114, 7.94, 16.9], [8.572, 5.975, 20.72], [9.79, 7.485, 23.038], [1.822, 7.486, 23.243], [2.406, 3.964, 19.513], [9.84, 2.236, 24.998], [7.4, 9.235, 25.047], [7.399, 5.73, 25.052], [7.011, 9.561, 19.76], [5.956, 9.234, 23.525], [0.818, 7.524, 19.581], [3.688, 3.067, 16.369], [2.149, 2.234, 25.059], [9.906, 7.381, 20.992], [9.677, 4.03, 20.894], [3.372, 7.988, 18.89], [2.15, 9.234, 25.058], [0.511, 9.264, 21.47], [3.294, 7.484, 24.635], [7.071, 0.484, 23.232], [4.542, 3.991, 23.048], [1.821, 0.484, 23.245], [2.834, 0.57, 19.361], [0.709, 2.234, 23.527], [5.668, 2.277, 21.385], [6.957, 5.462, 19.632], [5.738, 0.645, 19.499], [9.841, 9.23, 24.998], [8.545, 7.48, 24.624], [1.578, 2.15, 19.853], [7.398, 2.231, 25.046], [4.316, 0.584, 20.937], [4.574, 7.575, 20.827], [0.708, 9.233, 23.526], [9.116, 1.394, 18.395], [7.072, 3.984, 23.233], [3.262, 9.22, 21.142], [8.632, 8.996, 20.82], [7.5, 2.318, 18.201], [7.068, 7.482, 23.24], [3.294, 3.984, 24.634], [9.84, 5.731, 24.995], [8.544, 3.981, 24.622], [0.499, 5.596, 21.348], [0.394, 2.359, 21.473], [4.591, 5.735, 25.01], [5.667, 9.128, 17.066], [2.148, 5.734, 25.054], [4.176, 4.053, 20.908], [5.682, 5.742, 21.375], [5.484, 3.943, 19.401], [4.593, 9.236, 25.004], [5.954, 5.732, 23.531], [8.098, 5.788, 18.034], [0.466, 6.521, 15.66], [7.017, 7.485, 15.462], [0.274, 5.471, 18.026], [3.896, 4.724, 16.045], [8.26, 0.921, 20.312], [6.665, 2.352, 19.797], [7.763, 10.141, 15.304], [7.789, 3.682, 20.441], [7.432, 8.942, 16.446], [3.008, 0.064, 16.092], [2.448, 0.729, 12.718], [1.88, 6.778, 14.602], [0.23, 0.365, 19.646], [8.084, 9.925, 18.036], [7.066, 5.816, 14.86], [2.715, 5.16, 14.772], [1.356, 7.046, 12.973], [1.212, 10.354, 16.302], [9.636, 0.048, 21.135], [3.09, 7.704, 15.559], [3.372, 5.646, 17.527], [5.626, 5.072, 15.614], [0.585, 9.411, 15.041], [9.564, 6.164, 16.795], [10.233, 2.983, 19.179]]}, "run_times": ["melt and quench of 2 cells with the learned potential PET-MAD, 64 runs (170 atoms): 2,884 to 5,459 s each on 4 vCPUs (AMD EPYC).", "r²SCAN relaxation, 127 runs (170 atoms): 126 to 1,342 s each on 16 vCPUs (AMD EPYC, Intel Xeon).", "HSE06 single point, 4 runs (170 atoms): 478 to 1,537 s each on 16 vCPUs (AMD EPYC, Intel Xeon)."]}